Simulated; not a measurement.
{"formula": "Th2AmO6", "space_group": "P-3m1", "property": "band gap", "method": {"name": "HSE06, without phonons or spin–orbit coupling", "program": "our DFT code", "known_error": "In our tests on four magnetic dioxides of actinides, HSE06 missed the measured gap by 0.3 eV on average."}, "notes": ["Whether the gap is direct is judged in the zone of the magnetic cell, which is twice as large as the crystal's primitive cell and folds its bands.", "With americium this gap may depend on the code: in our one test, of its diiodide, VASP's was 0.4 eV narrower than our DFT code's.", "Spin–orbit coupling, which is left out, splits a partly filled f shell, and may change this gap markedly.", "The remaining notes are on the crystal's structure and ground state.", "Nearly all the compounds of Am from which the hull is built are copies of like elements' compounds, so a missing competing phase is likelier than usual.", "A partly filled 5f shell has several states in r²SCAN, and a calculation can end in one that is up to 0.1 eV per atom above the lowest, with another gap and another ranking of the magnetic orders. In our tests against measurement, r²SCAN bound trivalent americium too weakly, by about 0.8 eV for each Am atom, and tetravalent by 0.4. So it can make americium divalent where it really isn't.", "r²SCAN puts the filled 5f levels of americium too high and the empty ones too low, so the real gap may be much wider than r²SCAN's, as it was by 1.5 to 2 eV in our tests of three dioxides.", "r²SCAN can choose the wrong magnetic order, or give one to a crystal that really has none."], "caution": "The crystal's structure or ground state is in some doubt; see the notes after the results.", "values": {"band_gap_eV": 2.2, "gap_type": "indirect", "least_direct_gap_eV": 2.42, "band_gap_with_spin_orbit_eV": null}, "structure": {"cell": {"a": 3.939, "c": 9.464}, "sites": [["Th", "2d", "1/3", "2/3", 0.3273], ["Am", "1a", 0, 0, 0], ["O", "2c", 0, 0, 0.2408], ["O", "2d", "1/3", "2/3", 0.0767], ["O", "2d", "1/3", "2/3", 0.5867]], "relaxed_in": "r²SCAN", "starting_structure": "a guess, made by putting other elements into another crystal's structure, with its cell estimated from like compounds, by learned potentials and a fit to DFT's volumes"}, "ground_state": {"method": "r²SCAN", "program": "our DFT code", "energy_above_hull_meV_per_atom": 28, "band_gap_eV": 0.39, "band_gap_with_spin_orbit_eV": 0.36, "magnetic_order": "antiferromagnetic"}, "notes_on_the_results": {"notes": ["HSE06 with spin–orbit coupling isn't set up here for magnets. The change that the coupling makes in r²SCAN would leave a gap of 2.17 eV, but what it does to this partly filled shell there needn't hold in HSE06.", "The remaining notes are on the crystal's structure and ground state.", "The ground state's moments on americium are the spins alone, without the orbital moments that spin–orbit coupling brings. The real moments on americium, and their order, may be quite different, or they may vanish.", "Against the structure on which the magnetic orders were first compared, the lowest one's relaxation strains the crystal by up to 2.1%."]}, "run_times": {"this_property": ["Our DFT code, HSE06 single point with band energies, 2 runs (18 atoms, 30 k-points, bands at 9 k-points, spin-polarised): 7.9 to 9.2 min each on 16 vCPUs (Intel Xeon).", "Our DFT code, PBEsol+U single point, 2 runs (18 atoms, 12 k-points, spin-polarised): 9 to 16 s each on 4 vCPUs (Intel Xeon).", "Our DFT code, PBEsol+U search for the lowest filling of the orbitals (18 atoms, 12 k-points, spin-polarised, light settings): 91 s on 4 vCPUs (Intel Xeon).", "Together these used 4.7 vCPU-hours."]}}